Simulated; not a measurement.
{"formula": "BiI3", "space_group": "R-3", "property": "relaxed structure and ground state", "method": {"name": "r²SCAN-L", "program": "VASP 6.6.1", "in_general": "The crystal is relaxed with density functional theory in VASP, a plane-wave PAW code, using r²SCAN-L, a meta-GGA functional that takes the density's Laplacian in place of the orbitals' kinetic energy, with spin. DFT starts from a learned potential's guess (PET-MAD or PET-OMat) where that lies near the starting structure, and from the starting structure too where the guess goes far. A few collinear magnetic orders are tried wherever a moment survives, and the relaxation keeps the starting symmetry unless such an order lowers it. All this is at 0 K, for perfectly ordered crystals, without zero-point energy, spin–orbit coupling, a Hubbard U or long-range dispersion forces. VASP gives the energies, forces and stresses, and our own optimiser moves the atoms and the cell, with the stress corrected for the finite cutoff. With moments it converges badly in VASP at these settings. In our tests on 16 small magnets a tenth of its runs failed, and only four crystals had a result after four or more hours on 16 CPUs. Four elements that it doesn't take here converged in it to energies that seem too low by over 0.1 eV per atom, and a compound could do the same.", "caveats": ["Spin–orbit coupling, which is left out, may narrow this gap. In our tests on 266 insulators with bismuth, pooled over methods from PBE and r²SCAN to hybrids and G₀W₀, it took 0.45 eV off the gap in the median, and up to 1.7.", "In our tests this functional took one or more elements, which it isn't run on, to energies that seem too low by over 0.1 eV per atom. A compound could do the same."]}, "structure": {"cell": {"a": 7.688, "c": 21.625}, "sites": [["Bi", "6c", 0, 0, 0.1667], ["I", "18f", 0.0115, 0.335, 0.917]], "relaxed_in": "r²SCAN-L", "starting_structure": "a measured one from the Crystallography Open Database", "before_relaxation": {"space_group": "R-3", "cell": {"a": 7.516, "c": 20.718}, "sites": [["Bi", "6c", 0, 0, 0.1667], ["I", "18f", 0.002, 0.3415, 0.9195]]}}, "values": {"volume_Å3_per_atom": 46.12, "density_g_per_cm3": 5.31, "formation_energy_eV_per_atom": -0.522, "band_gap_eV": 2.66, "least_direct_gap_eV": 2.7, "magnetic_order": "none"}, "measured": ["Measured at an unlisted temperature: a = 7.516 Å and c = 20.718 Å (Zeitschrift für Kristallographie 123, 67, 1966; COD 8104287). The relaxed volume is 9.2% larger. In the measured cell, the relaxed fractional coordinates put every atom within 0.12 Å of its measured place."], "notes_on_the_results": {"notes": ["Relaxed BiI₃: space group R-3, 8 atoms in the primitive cell, 46.12 Å³ per atom, 5.31 g/cm³", "Neighbours: Bi has 6 I (3 at 3.10 and 3 at 3.11 Å) [BiI₆ octahedron]. I has 2 Bi at 3.10 and 3.11 Å (91° apart).", "The strongest bonds, judged by their lengths, form layers, and the shortest contact between those is I–I at 4.39 Å.", "Formation energy: −0.522 eV per atom, from rhombohedral Bi (space group R-3m) and solid I₂ (space group Cmce).", "Magnetism: no moments survive from a start with parallel spins.", "Band gap (r²SCAN-L): 2.66 eV, indirect, from a point near k = (0.05, 0.24, 0.17) to the zone-boundary point k = (0, 0, 1.5). The least direct gap is 2.70 eV, at a point near k = (0, 0, 1). Spin–orbit coupling, which is left out, may narrow this gap. In our tests on 266 insulators with bismuth, pooled over methods from PBE and r²SCAN to hybrids and G₀W₀, it took 0.45 eV off the gap in the median, and up to 1.7. Here k is in the reciprocal axes of the conventional cell."]}, "run_times": {"this_calculation": ["VASP, r²SCAN-L single point (8 atoms, 16 k-points, spin-polarised, light settings): 3.4 min on 4 vCPUs (AMD EPYC).", "The learned potential PET-OMat, finite-difference Hessian to precondition DFT's relaxation, 2 runs (8 atoms): 11 to 12 s each on 4 vCPUs (AMD EPYC).", "VASP, r²SCAN-L relaxation, 2 runs (8 atoms): 3.6 min (16 k-points, 4 steps) and 4.1 min (4×4×4 k-mesh, 3 steps) on 16 vCPUs.", "VASP, r²SCAN-L single point with band energies (8 atoms, 3×3×3 k-mesh, bands at 113 k-points): 3.2 min on 16 vCPUs (Intel Xeon).", "Together these used 3.2 vCPU-hours."]}}